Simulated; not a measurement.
{"material": "Ni₃Sb on AlAs(110)", "family": "metallic compounds on III–V and II–VI semiconductors", "design": {"semiconductor": "AlAs", "face": "(110)", "contact": "Ni3Sb"}, "name": "Ni₃Sb on AlAs(110)", "semiconductor": "AlAs", "semiconductor_face": "(110)", "contact": "Ni3Sb", "contact_structure": "relaxed from COD 1537947", "contact_space_group": "Pmmn", "spin": "none, so any magnetic order is left out", "terminating_element": null, "segregated_element": null, "method": "Periodic cells of alternating semiconductor and contact, each with two interfaces and its own orientation of the contact, which takes the strain. The learned potential PET-MAD chose each cell's endings and arrangement. Our DFT code then relaxed all but the semiconductor's middle in r²SCAN (PAW, 480 eV). A barrier joins r²SCAN's Fermi level to the bulk's HSE06 band edges through the electrostatic potential in that middle, with spin–orbit coupling in the valence edge. It and the interface energy are means of the cell's two interfaces. The interface energy is against the bulk semiconductor and the strained contact, whose strain energy is the learned potential's, at the chemical potentials given, which are in the middle of any range that is left free, and against the pure element for any added atoms. That with no reservoir has each cell at the potentials that favour it least, of those that the two crystals allow. A relaxation has settled once its forces are under 0.12 eV/Å and the next step promises under 0.03 eV, or once they are under 0.35 eV/Å and two steps have gained under 0.03 eV.", "check_against_measurements": {"summary": "This method failed its comparison with measurements on such contacts. Against 47 published barriers of cleanly laid contacts on III–V crystals, nearly all pure metals and two on an antimony-covered face, it was 0.30 eV off (root mean square), and 0.19 eV too low on average. The difference between two contacts on one crystal was 0.22 eV off, which is worse than the 0.17 eV of predicting none, though the difference between two semiconductors under one metal did beat that. These compounds, the ordered alloys and interface energies are unchecked. So these values are this method's, and aren't known to be a real contact's.", "properties": {}}, "notes": ["arsenic's chemical potential is against its layers as r²SCAN relaxed them, which lie much further apart than in grey arsenic", "every interface is clean and at 0 K; the search lets the outer 3 to 4 Å of each crystal mix, which for a reactive metal can take up most or all of the contact, as that may be only 11 Å thick", "the search is short and can miss the lowest arrangement, and the barriers have no image lowering or band bending", "the k-mesh is shifted to leave out the zone's centre, so states at a band's very edge aren't sampled; a negative barrier means that the Fermi level lies in the band, and its size is rough", "VASP supplied the band edges' small steps from the k-mesh to the true extrema, and the spin–orbit shift"], "caution": "Some of these results are doubtful; see the notes after them.", "electron_barrier_eV": 0.84, "hole_barrier_eV": 1.15, "hse06_band_gap_eV": 1.99, "interface_energy_J_per_m2": 0.91, "interface_energy_with_no_reservoir_J_per_m2": 0.96, "values_are": "means over the cells", "cells_without_a_result": 0, "barrier_standard_error_eV": 0.07, "barrier_standard_error_is": "from the 0.14 eV by which such a contact's cells usually scatter", "chemical_potentials_against_the_elements_eV": {"Al": -0.63, "As": -0.63, "Ni": -0.07, "Sb": -0.2}, "cells": [{"contact_face": "(111)", "contact_strains_percent": [2.0, -1.2], "area_angstrom2": 113.9, "formula": "Al66As65Ni91Sb33", "electron_barrier_eV": 0.86, "hole_barrier_eV": 1.14, "interface_energy_J_per_m2": 0.91, "k_mesh": [4, 2, 1], "largest_force_eV_per_angstrom": 0.05, "relaxation_settled": true, "thickest_mixed_layer_angstrom": 0.0, "contact_atoms": 124, "contact_atoms_over_3.6_angstrom_from_the_semiconductors": 88, "structure_from_the_learned_potential": {"lattice_angstrom": [[-4.014, 5.676, 0.0], [-12.041, -11.353, 0.0], [-6.147, -0.983, 40.511]], "species": ["Ni", "Ni", "Ni", "Sb", "Sb", "Sb", "Ni", "Ni", "Ni", "Ni", "Ni", "Ni", "Ni", "Ni", "Ni", "Ni", "Ni", "Sb", "Sb", "Sb", "Ni", "Ni", "Ni", "Ni", "Ni", "Sb", "Sb", "Sb", "As", "As", "As", "Al", "Al", "Al", "Al", "As", "Al", "As", "As", "Al", "As", "As", "Al", "As", "Al", "As", "Al", "Al", "Al", "Al", "Al", "Al", "Al", "As", "As", "As", "As", "As", "Al", "As", "Al", "As", "Al", "As", "Al", "As", "Al", "As", "Al", "As", "Al", "As", "Al", "As", "Al", "As", "Al", "As", "Al", "As", "Al", "As", "Al", "As", "Al", "As", "Al", "As", "Al", "As", "Al", "As", "Al", "As", "Al", "As", "Al", "As", "Al", "As", "Al", "As", "Al", "As", "Al", "As", "Al", "As", "Al", "As", "Al", "As", "Al", "As", "Al", "As", "Al", "As", "Al", "As", "Al", "As", "Al", "As", "Al", "As", "Al", "As", "As", "As", "As", "As", "As", "Al", "Al", "Al", "Al", "Al", "Al", "Al", "Al", "Al", "As", "Al", "As", "As", "As", "As", "As", "As", "Al", "As", "As", "Al", "As", "Al", "Al", "Al", "Al", "Ni", "Ni", "Ni", "Ni", "Ni", "Ni", "Sb", "Sb", "Sb", "Ni", "Ni", "Ni", "Ni", "Ni", "Ni", "Ni", "Ni", "Ni", "Sb", "Sb", "Sb", "Ni", "Ni", "Ni", "Ni", "Ni", "Ni", "Sb", "Sb", "Sb", "Ni", "Ni", "Ni", "Ni", "Ni", "Ni", "Ni", "Ni", "Ni", "Ni", "Ni", "Ni", "Sb", "Sb", "Sb", "Ni", "Ni", "Ni", "Ni", "Ni", "Ni", "Sb", "Sb", "Sb", "Ni", "Ni", "Ni", "Ni", "Ni", "Ni", "Ni", "Ni", "Ni", "Ni", "Ni", "Ni", "Sb", "Sb", "Sb", "Ni", "Ni", "Ni", "Ni", "Ni", "Ni", "Sb", "Sb", "Sb", "Ni", "Ni", "Ni", "Ni", "Ni", "Ni", "Ni", "Ni", "Ni", "Ni", "Ni", "Ni", "Sb", "Sb", "Sb", "Ni", "Ni", "Ni"], "cartesian_positions_angstrom": [[-2.256, 3.138, -16.55], [-11.711, -2.428, -16.473], [-4.993, -2.448, -16.404], [-12.007, -7.161, -16.33], [-9.355, -1.434, -16.158], [-2.696, -1.443, -16.02], [-10.725, -4.672, -15.944], [-8.026, 0.974, -15.859], [-1.318, 0.873, -15.846], [-5.547, 1.972, -15.709], [-11.015, -9.432, -15.751], [-8.32, -3.728, -15.603], [-4.274, 4.208, -15.399], [-9.684, -7.089, -15.291], [-6.926, -1.396, -15.172], [-14.029, -6.15, -15.025], [-4.558, -0.276, -14.571], [-3.282, 1.994, -14.534], [-6.051, -3.772, -14.439], [-12.85, -3.78, -14.507], [-7.466, -5.992, -14.445], [-10.527, -2.553, -14.171], [-12.936, -8.49, -14.132], [-11.708, -6.047, -14.114], [-8.859, -0.404, -13.878], [-6.665, 0.874, -13.756], [-11.964, -10.887, -13.764], [-9.56, -4.866, -13.697], [-4.064, -1.196, -12.332], [-7.81, -7.039, -12.259], [-11.999, -7.173, -12.171], [-9.88, -8.461, -12.114], [-2.106, 2.889, -12.047], [-5.971, -2.649, -11.968], [-6.272, 2.888, -11.908], [-8.033, -1.361, -11.918], [-9.899, -2.856, -11.824], [-4.185, 4.217, -11.854], [-14.02, -4.275, -10.128], [-4.043, 0.02, -10.155], [-5.992, -4.188, -10.055], [-2.043, 1.446, -10.069], [-7.915, -5.694, -10.118], [-10.019, -4.403, -9.977], [-12.071, -5.763, -10.082], [-6.043, 1.452, -9.952], [-4.047, 5.728, -9.96], [-8.036, 0.046, -9.939], [-10.007, -8.537, -8.064], [-10.034, -2.879, -8.022], [-2.02, 2.835, -8.024], [-6.015, -2.813, -8.011], [-6.034, 2.885, -7.977], [-7.999, -7.105, -8.085], [-4.022, -1.372, -8.087], [-12.037, -7.131, -8.045], [-8.045, -1.439, -8.002], [-4.009, 4.275, -7.999], [-8.028, 0.0, -6.021], [-10.034, -4.257, -6.021], [-4.014, 0.0, -6.021], [-6.021, -4.257, -6.021], [0.0, 0.0, -6.021], [-6.021, 1.419, -6.021], [-12.041, -5.676, -6.021], [-2.007, 1.419, -6.021], [-8.028, -5.676, -6.021], [-14.048, -4.257, -6.021], [-6.021, 2.838, -4.014], [-8.028, -1.419, -4.014], [-2.007, 2.838, -4.014], [-4.014, -1.419, -4.014], [-10.034, -8.514, -4.014], [-4.014, 4.257, -4.014], [-10.034, -2.838, -4.014], [-12.041, -7.095, -4.014], [-6.021, -2.838, -4.014], [-8.028, -7.095, -4.014], [0.0, 0.0, -2.007], [-6.021, 1.419, -2.007], [-12.041, -5.676, -2.007], [-2.007, 1.419, -2.007], [-8.028, -5.676, -2.007], [-14.048, -4.257, -2.007], [-8.028, 0.0, -2.007], [-10.034, -4.257, -2.007], [-4.014, 0.0, -2.007], [-6.021, -4.257, -2.007], [-10.034, -8.514, 0.0], [-4.014, 4.257, 0.0], [-10.034, -2.838, 0.0], [-12.041, -7.095, 0.0], [-6.021, -2.838, 0.0], [-8.028, -7.095, 0.0], [-6.021, 2.838, 0.0], [-8.028, -1.419, 0.0], [-2.007, 2.838, 0.0], [-4.014, -1.419, 0.0], [-8.028, -5.676, 2.007], [-14.048, -4.257, 2.007], [-8.028, 0.0, 2.007], [-10.034, -4.257, 2.007], [-4.014, 0.0, 2.007], [-6.021, -4.257, 2.007], [0.0, 0.0, 2.007], [-6.021, 1.419, 2.007], [-12.041, -5.676, 2.007], [-2.007, 1.419, 2.007], [-6.021, -2.838, 4.014], [-8.028, -7.095, 4.014], [-6.021, 2.838, 4.014], [-8.028, -1.419, 4.014], [-2.007, 2.838, 4.014], [-4.014, -1.419, 4.014], [-10.034, -8.514, 4.014], [-4.014, 4.257, 4.014], [-10.034, -2.838, 4.014], [-12.041, -7.095, 4.014], [-4.014, 0.0, 6.021], [-6.021, -4.257, 6.021], [0.0, 0.0, 6.021], [-6.021, 1.419, 6.021], [-12.041, -5.676, 6.021], [-2.007, 1.419, 6.021], [-8.028, -5.676, 6.021], [-14.048, -4.257, 6.021], [-8.028, 0.0, 6.021], [-10.034, -4.257, 6.021], [-4.036, -1.464, 7.969], [-8.049, -1.463, 8.006], [-4.008, 4.293, 8.024], [-12.028, -7.108, 8.026], [-8.02, -7.124, 8.031], [-6.016, 2.869, 7.988], [-2.009, 2.867, 8.026], [-10.049, -2.876, 8.017], [-6.042, -2.88, 8.086], [-10.02, -8.541, 8.098], [-16.04, -5.487, 9.905], [-4.027, -0.031, 9.917], [-8.075, 0.01, 9.933], [-12.079, -5.707, 10.035], [-6.048, 1.372, 9.935], [-7.998, -5.734, 10.04], [-10.015, -4.336, 9.996], [-2.073, 1.467, 10.063], [-6.05, -4.249, 10.187], [-13.989, -4.162, 10.245], [-4.32, 4.385, 11.84], [-4.157, -1.58, 11.84], [-9.898, -2.841, 11.92], [-12.3, -7.201, 12.001], [-7.842, -1.375, 12.004], [-6.178, 2.539, 12.06], [-7.736, -6.976, 12.187], [-2.158, 2.534, 12.329], [-6.35, -3.765, 12.704], [-13.411, -3.545, 12.778], [-4.005, 0.518, 13.03], [-14.429, -6.541, 13.047], [-2.207, -1.076, 13.311], [-9.692, -0.431, 13.346], [-5.94, -1.448, 13.473], [-4.29, 2.8, 13.466], [-12.286, -5.582, 13.582], [-7.375, 0.816, 13.746], [-9.938, -4.832, 13.786], [-0.4, 0.711, 13.828], [-8.327, -2.721, 13.838], [-11.323, -8.182, 13.9], [-8.995, -7.139, 14.154], [-7.538, -4.966, 14.629], [-2.595, 1.595, 14.708], [-14.234, -4.681, 14.799], [-5.157, 0.816, 14.956], [-5.354, -3.81, 14.91], [-11.978, -3.734, 15.089], [-3.981, -1.526, 15.275], [-13.391, -7.169, 15.363], [-10.65, -1.563, 15.411], [-8.339, -0.527, 15.639], [-11.018, -6.139, 15.706], [-1.634, -0.504, 15.703], [-9.626, -3.838, 16.067], [-12.354, -9.455, 16.084], [-7.106, 1.822, 16.133], [-4.614, 2.905, 16.174], [-7.31, -2.847, 16.274], [-10.004, -8.401, 16.336], [-15.345, -6.101, 16.672], [-8.666, -6.148, 16.661], [-6.04, -0.55, 16.713], [-13.032, -5.093, 17.012], [-6.352, -5.142, 16.974], [-3.669, 0.55, 16.949], [-11.705, -2.837, 17.45], [-5.029, -2.869, 17.375], [-2.366, 2.842, 17.324], [-9.353, -1.823, 17.679], [-2.682, -1.829, 17.613], [-12.045, -7.452, 17.692], [-10.696, -5.131, 18.052], [-8.044, 0.476, 18.044], [-1.338, 0.561, 18.013], [-11.03, -9.734, 18.296], [-8.356, -4.11, 18.287], [-5.666, 1.591, 18.2], [-9.711, -7.48, 18.742], [-7.036, -1.874, 18.703], [-4.358, 3.858, 18.637], [-7.373, -6.465, 18.991], [-4.689, -0.802, 18.936], [-14.068, -6.448, 18.971], [-12.732, -4.114, 19.391], [-6.041, -4.16, 19.348], [-3.36, 1.567, 19.305], [-10.399, -3.092, 19.659], [-3.694, -3.111, 19.572], [-13.069, -8.742, 19.616], [-9.06, -0.868, 20.062], [-2.358, -0.814, 19.981], [-11.74, -6.477, 20.068], [-6.717, 0.184, 20.263], [-0.027, 0.238, 20.28], [-9.4, -5.458, 20.342], [-8.071, -3.152, 20.683], [-5.381, 2.56, 20.602], [-10.744, -8.775, 20.697], [-12.413, -2.08, 20.987], [-5.714, -2.112, 20.891], [-3.047, 3.62, 20.922], [-7.072, -5.526, 21.377], [-4.377, 0.198, 21.283], [-13.761, -5.465, 21.372], [-8.738, 1.19, 21.597], [-2.043, 1.252, 21.605], [-11.425, -4.442, 21.692], [-10.084, -2.14, 22.069], [-3.389, -2.114, 21.939], [-12.773, -7.761, 22.036], [-7.769, -1.13, 22.313], [-5.072, 4.615, 22.23], [-10.433, -6.742, 22.318], [-6.419, 1.175, 22.585], [-11.783, -10.107, 22.675], [-9.103, -4.44, 22.725], [-4.072, 2.246, 22.863], [-13.451, -3.427, 22.998], [-6.729, -3.476, 22.866], [-5.41, -1.108, 23.216], [-14.8, -6.74, 23.326], [-8.092, -6.77, 23.371], [-9.743, -0.118, 23.606], [-3.078, -0.049, 23.539], [-12.466, -5.754, 23.67]]}, "structure_relaxed_in_r2scan": {"lattice_angstrom": [[-4.014, 5.676, 0.0], [-12.041, -11.353, 0.0], [-6.151, -0.992, 40.494]], "species": ["Ni", "Ni", "Ni", "Sb", "Sb", "Sb", "Ni", "Ni", "Ni", "Ni", "Ni", "Ni", "Ni", "Ni", "Ni", "Ni", "Ni", "Sb", "Sb", "Sb", "Ni", "Ni", "Ni", "Ni", "Ni", "Sb", "Sb", "Sb", "As", "As", "As", "Al", "Al", "Al", "Al", "As", "Al", "As", "As", "Al", "As", "As", "Al", "As", "Al", "As", "Al", "Al", "Al", "Al", "Al", "Al", "Al", "As", "As", "As", "As", "As", "Al", "As", "Al", "As", "Al", "As", "Al", "As", "Al", "As", "Al", "As", "Al", "As", "Al", "As", "Al", "As", "Al", "As", "Al", "As", "Al", "As", "Al", "As", "Al", "As", "Al", "As", "Al", "As", "Al", "As", "Al", "As", "Al", "As", "Al", "As", "Al", "As", "Al", "As", "Al", "As", "Al", "As", "Al", "As", "Al", "As", "Al", "As", "Al", "As", "Al", "As", "Al", "As", "Al", "As", "Al", "As", "Al", "As", "Al", "As", "Al", "As", "As", "As", "As", "As", "As", "Al", "Al", "Al", "Al", "Al", "Al", "Al", "Al", "Al", "As", "Al", "As", "As", "As", "As", "As", "As", "Al", "As", "As", "Al", "As", "Al", "Al", "Al", "Al", "Ni", "Ni", "Ni", "Ni", "Ni", "Ni", "Sb", "Sb", "Sb", "Ni", "Ni", "Ni", "Ni", "Ni", "Ni", "Ni", "Ni", "Ni", "Sb", "Sb", "Sb", "Ni", "Ni", "Ni", "Ni", "Ni", "Ni", "Sb", "Sb", "Sb", "Ni", "Ni", "Ni", "Ni", "Ni", "Ni", "Ni", "Ni", "Ni", "Ni", "Ni", "Ni", "Sb", "Sb", "Sb", "Ni", "Ni", "Ni", "Ni", "Ni", "Ni", "Sb", "Sb", "Sb", "Ni", "Ni", "Ni", "Ni", "Ni", "Ni", "Ni", "Ni", "Ni", "Ni", "Ni", "Ni", "Sb", "Sb", "Sb", "Ni", "Ni", "Ni", "Ni", "Ni", "Ni", "Sb", "Sb", "Sb", "Ni", "Ni", "Ni", "Ni", "Ni", "Ni", "Ni", "Ni", "Ni", "Ni", "Ni", "Ni", "Sb", "Sb", "Sb", "Ni", "Ni", "Ni"], "cartesian_positions_angstrom": [[-2.245, 3.142, -16.535], [-11.699, -2.452, -16.464], [-4.979, -2.465, -16.415], [-11.996, -7.154, -16.314], [-9.348, -1.446, -16.139], [-2.691, -1.443, -16.041], [-10.741, -4.667, -15.943], [-8.036, 0.972, -15.883], [-1.327, 0.88, -15.865], [-5.559, 1.97, -15.709], [-11.021, -9.445, -15.761], [-8.297, -3.748, -15.631], [-4.282, 4.194, -15.395], [-9.668, -7.119, -15.272], [-6.921, -1.424, -15.173], [-14.035, -6.162, -15.009], [-4.54, -0.3, -14.57], [-3.293, 1.985, -14.532], [-6.05, -3.788, -14.45], [-12.884, -3.798, -14.478], [-7.461, -5.987, -14.381], [-10.574, -2.56, -14.168], [-12.941, -8.484, -14.12], [-11.721, -6.05, -14.101], [-8.851, -0.406, -13.873], [-6.675, 0.841, -13.779], [-12.01, -10.904, -13.78], [-9.565, -4.873, -13.73], [-4.045, -1.183, -12.327], [-7.787, -7.035, -12.224], [-12.011, -7.174, -12.154], [-9.872, -8.412, -12.11], [-2.109, 2.877, -12.05], [-5.961, -2.644, -11.99], [-6.27, 2.879, -11.951], [-8.039, -1.382, -11.904], [-9.898, -2.88, -11.822], [-4.18, 4.214, -11.846], [-14.023, -4.258, -10.128], [-4.042, 0.02, -10.153], [-5.986, -4.176, -10.048], [-2.052, 1.456, -10.05], [-7.906, -5.684, -10.105], [-10.024, -4.408, -9.955], [-12.082, -5.758, -10.088], [-6.041, 1.459, -9.965], [-4.049, 5.743, -9.963], [-8.037, 0.046, -9.944], [-10.01, -8.535, -8.071], [-10.033, -2.873, -8.024], [-2.021, 2.845, -8.025], [-6.01, -2.812, -8.016], [-6.033, 2.883, -7.99], [-8.0, -7.103, -8.072], [-4.022, -1.37, -8.078], [-12.04, -7.122, -8.041], [-8.043, -1.433, -7.996], [-4.013, 4.282, -7.998], [-8.028, 0.0, -6.021], [-10.034, -4.257, -6.021], [-4.014, 0.0, -6.021], [-6.021, -4.257, -6.021], [0.0, 0.0, -6.021], [-6.021, 1.419, -6.021], [-12.041, -5.676, -6.021], [-2.007, 1.419, -6.021], [-8.028, -5.676, -6.021], [-14.048, -4.257, -6.021], [-6.021, 2.838, -4.014], [-8.028, -1.419, -4.014], [-2.007, 2.838, -4.014], [-4.014, -1.419, -4.014], [-10.034, -8.514, -4.014], [-4.014, 4.257, -4.014], [-10.034, -2.838, -4.014], [-12.041, -7.095, -4.014], [-6.021, -2.838, -4.014], [-8.028, -7.095, -4.014], [0.0, 0.0, -2.007], [-6.021, 1.419, -2.007], [-12.041, -5.676, -2.007], [-2.007, 1.419, -2.007], [-8.028, -5.676, -2.007], [-14.048, -4.257, -2.007], [-8.028, 0.0, -2.007], [-10.034, -4.257, -2.007], [-4.014, 0.0, -2.007], [-6.021, -4.257, -2.007], [-10.034, -8.514, 0.0], [-4.014, 4.257, 0.0], [-10.034, -2.838, 0.0], [-12.041, -7.095, 0.0], [-6.021, -2.838, 0.0], [-8.028, -7.095, 0.0], [-6.021, 2.838, 0.0], [-8.028, -1.419, 0.0], [-2.007, 2.838, 0.0], [-4.014, -1.419, 0.0], [-8.028, -5.676, 2.007], [-14.048, -4.257, 2.007], [-8.028, 0.0, 2.007], [-10.034, -4.257, 2.007], [-4.014, 0.0, 2.007], [-6.021, -4.257, 2.007], [0.0, 0.0, 2.007], [-6.021, 1.419, 2.007], [-12.041, -5.676, 2.007], [-2.007, 1.419, 2.007], [-6.021, -2.838, 4.014], [-8.028, -7.095, 4.014], [-6.021, 2.838, 4.014], [-8.028, -1.419, 4.014], [-2.007, 2.838, 4.014], [-4.014, -1.419, 4.014], [-10.034, -8.514, 4.014], [-4.014, 4.257, 4.014], [-10.034, -2.838, 4.014], [-12.041, -7.095, 4.014], [-4.014, 0.0, 6.021], [-6.021, -4.257, 6.021], [0.0, 0.0, 6.021], [-6.021, 1.419, 6.021], [-12.041, -5.676, 6.021], [-2.007, 1.419, 6.021], [-8.028, -5.676, 6.021], [-14.048, -4.257, 6.021], [-8.028, 0.0, 6.021], [-10.034, -4.257, 6.021], [-4.035, -1.461, 7.964], [-8.049, -1.451, 8.005], [-4.01, 4.292, 8.021], [-12.025, -7.107, 8.016], [-8.023, -7.116, 8.025], [-6.017, 2.865, 7.999], [-2.009, 2.867, 8.031], [-10.046, -2.867, 8.018], [-6.045, -2.876, 8.092], [-10.018, -8.543, 8.1], [-16.024, -5.502, 9.919], [-4.011, -0.041, 9.929], [-8.086, 0.014, 9.951], [-12.08, -5.705, 10.033], [-6.039, 1.359, 9.928], [-8.0, -5.716, 10.034], [-10.021, -4.325, 9.989], [-2.059, 1.461, 10.053], [-6.054, -4.237, 10.187], [-13.981, -4.158, 10.229], [-4.308, 4.383, 11.864], [-4.143, -1.586, 11.847], [-9.906, -2.83, 11.918], [-12.29, -7.182, 12.007], [-7.867, -1.379, 12.007], [-6.186, 2.523, 12.054], [-7.76, -6.987, 12.156], [-2.142, 2.522, 12.334], [-6.342, -3.736, 12.733], [-13.387, -3.533, 12.776], [-3.959, 0.496, 13.088], [-14.42, -6.578, 13.086], [-2.186, -1.11, 13.321], [-9.727, -0.416, 13.349], [-5.934, -1.428, 13.463], [-4.276, 2.786, 13.466], [-12.274, -5.554, 13.583], [-7.362, 0.807, 13.764], [-9.933, -4.818, 13.788], [-0.413, 0.713, 13.839], [-8.349, -2.681, 13.87], [-11.312, -8.18, 13.907], [-8.977, -7.109, 14.145], [-7.537, -4.919, 14.655], [-2.571, 1.673, 14.764], [-14.242, -4.675, 14.782], [-5.165, 0.825, 14.972], [-5.341, -3.798, 14.947], [-11.977, -3.723, 15.126], [-3.988, -1.517, 15.296], [-13.382, -7.161, 15.379], [-10.656, -1.545, 15.426], [-8.364, -0.517, 15.634], [-11.006, -6.138, 15.701], [-1.657, -0.497, 15.71], [-9.62, -3.816, 16.065], [-12.358, -9.438, 16.091], [-7.112, 1.855, 16.135], [-4.614, 2.926, 16.166], [-7.297, -2.814, 16.271], [-10.004, -8.405, 16.334], [-15.342, -6.084, 16.667], [-8.67, -6.147, 16.654], [-6.057, -0.53, 16.732], [-13.024, -5.101, 16.998], [-6.358, -5.127, 16.981], [-3.675, 0.569, 16.965], [-11.704, -2.829, 17.461], [-5.037, -2.859, 17.403], [-2.372, 2.852, 17.335], [-9.351, -1.825, 17.696], [-2.679, -1.835, 17.638], [-12.043, -7.452, 17.699], [-10.691, -5.133, 18.055], [-8.047, 0.486, 18.04], [-1.338, 0.562, 18.012], [-11.021, -9.737, 18.286], [-8.36, -4.101, 18.284], [-5.67, 1.601, 18.202], [-9.72, -7.482, 18.739], [-7.047, -1.867, 18.704], [-4.362, 3.863, 18.627], [-7.376, -6.456, 18.987], [-4.682, -0.786, 18.927], [-14.07, -6.446, 18.97], [-12.733, -4.126, 19.37], [-6.041, -4.145, 19.347], [-3.358, 1.577, 19.311], [-10.4, -3.094, 19.656], [-3.692, -3.116, 19.588], [-13.066, -8.742, 19.614], [-9.064, -0.868, 20.066], [-2.355, -0.823, 19.997], [-11.744, -6.488, 20.072], [-6.72, 0.166, 20.257], [-0.027, 0.221, 20.272], [-9.402, -5.477, 20.342], [-8.072, -3.157, 20.677], [-5.375, 2.553, 20.601], [-10.743, -8.794, 20.689], [-12.409, -2.103, 20.969], [-5.7, -2.116, 20.873], [-3.046, 3.611, 20.921], [-7.076, -5.545, 21.369], [-4.379, 0.181, 21.284], [-13.764, -5.476, 21.374], [-8.743, 1.178, 21.606], [-2.047, 1.247, 21.603], [-11.423, -4.46, 21.682], [-10.099, -2.146, 22.047], [-3.39, -2.121, 21.943], [-12.776, -7.781, 22.027], [-7.769, -1.142, 22.288], [-5.078, 4.612, 22.224], [-10.428, -6.766, 22.299], [-6.415, 1.165, 22.566], [-11.777, -10.131, 22.666], [-9.085, -4.456, 22.701], [-4.076, 2.218, 22.871], [-13.444, -3.439, 22.983], [-6.718, -3.5, 22.856], [-5.424, -1.13, 23.208], [-14.807, -6.776, 23.327], [-8.098, -6.795, 23.363], [-9.757, -0.135, 23.607], [-3.09, -0.062, 23.539], [-12.469, -5.793, 23.634]]}}, {"contact_face": "(110)", "contact_strains_percent": [3.5, -3.2], "area_angstrom2": 91.1, "formula": "Al56As56Ni70Sb18", "electron_barrier_eV": 0.93, "hole_barrier_eV": 1.06, "interface_energy_J_per_m2": 0.82, "k_mesh": [4, 2, 1], "largest_force_eV_per_angstrom": 0.049, "relaxation_settled": true, "thickest_mixed_layer_angstrom": 0.0, "contact_atoms": 88, "contact_atoms_over_3.6_angstrom_from_the_semiconductors": 47, "structure_from_the_learned_potential": {"lattice_angstrom": [[8.028, 0.0, 0.0], [0.0, 11.353, 0.0], [-1.823, 2.957, 39.839]], "species": ["Sb", "Sb", "Sb", "Sb", "Sb", "Sb", "Ni", "Ni", "Ni", "Ni", "Ni", "Ni", "Ni", "Ni", "Ni", "Ni", "Ni", "Ni", "Ni", "Ni", "Ni", "Ni", "Ni", "As", "As", "Al", "Al", "Al", "Al", "As", "As", "Al", "Al", "As", "Al", "As", "As", "As", "Al", "As", "As", "Al", "Al", "As", "As", "Al", "Al", "Al", "Al", "Al", "Al", "As", "As", "As", "As", "Al", "As", "Al", "As", "Al", "As", "Al", "As", "Al", "As", "Al", "As", "Al", "As", "Al", "As", "Al", "As", "Al", "As", "Al", "As", "Al", "As", "Al", "As", "Al", "As", "Al", "As", "Al", "As", "Al", "As", "Al", "As", "Al", "As", "Al", "As", "Al", "As", "Al", "As", "Al", "As", "Al", "As", "Al", "As", "Al", "As", "Al", "As", "Al", "As", "As", "As", "As", "As", "Al", "Al", "Al", "Al", "Al", "Al", "Al", "As", "As", "Al", "As", "As", "As", "As", "As", "Al", "As", "Al", "Al", "Al", "Ni", "Ni", "Ni", "Ni", "Ni", "Ni", "Ni", "Ni", "Ni", "Ni", "Ni", "Ni", "Ni", "Ni", "Ni", "Ni", "Ni", "Sb", "Sb", "Sb", "Sb", "Sb", "Sb", "Ni", "Ni", "Ni", "Ni", "Ni", "Ni", "Ni", "Ni", "Ni", "Ni", "Ni", "Ni", "Ni", "Ni", "Ni", "Ni", "Ni", "Ni", "Sb", "Sb", "Sb", "Sb", "Sb", "Sb", "Ni", "Ni", "Ni", "Ni", "Ni", "Ni", "Ni", "Ni", "Ni", "Ni", "Ni", "Ni", "Ni", "Ni", "Ni", "Ni", "Ni", "Ni"], "cartesian_positions_angstrom": [[2.303, 3.002, -17.737], [1.525, 10.106, -17.727], [7.692, 6.845, -17.722], [4.061, 6.377, -17.656], [5.023, 10.733, -17.605], [6.768, 2.47, -17.598], [1.93, 7.719, -16.947], [4.388, 3.988, -16.831], [7.483, 11.38, -16.828], [5.673, 8.255, -16.814], [0.156, 4.474, -16.775], [3.436, 9.439, -15.939], [0.06, 9.169, -15.807], [6.033, 5.699, -15.806], [2.17, 5.656, -15.713], [1.79, 11.453, -15.629], [2.047, 3.398, -15.368], [6.154, 3.362, -15.328], [0.061, 1.915, -15.252], [5.85, 10.232, -15.263], [0.097, 6.797, -15.235], [4.092, 7.085, -15.214], [4.029, 2.095, -15.096], [2.03, 7.896, -14.544], [6.191, 7.898, -14.512], [4.102, 4.658, -14.504], [0.077, 4.54, -14.417], [7.948, 10.99, -14.282], [3.816, 11.056, -14.279], [5.998, 1.333, -14.144], [2.022, 1.63, -13.94], [6.024, 8.682, -12.102], [2.011, 8.623, -12.088], [4.061, 4.18, -12.045], [6.017, 2.69, -11.992], [3.988, 10.052, -12.024], [8.006, 4.151, -11.988], [0.031, 10.044, -12.01], [2.027, 2.846, -11.794], [6.018, 7.141, -10.152], [2.012, 7.086, -10.151], [4.041, 5.691, -10.112], [8.007, 5.705, -10.095], [6.022, 1.374, -9.949], [2.02, 1.38, -9.885], [0.008, 11.357, -9.956], [4.018, 11.342, -9.955], [2.009, 8.472, -8.063], [6.025, 8.485, -8.053], [6.02, 2.87, -8.006], [2.01, 2.892, -7.975], [4.022, 4.301, -8.06], [8.023, 4.299, -8.057], [0.007, 9.889, -8.008], [4.015, 9.884, -8.003], [0.0, 0.0, -6.021], [6.021, 7.095, -6.021], [0.0, 5.676, -6.021], [6.021, 1.419, -6.021], [4.014, 0.0, -6.021], [2.007, 7.095, -6.021], [4.014, 5.676, -6.021], [2.007, 1.419, -6.021], [2.007, 2.838, -4.014], [0.0, 9.934, -4.014], [2.007, 8.514, -4.014], [0.0, 4.257, -4.014], [6.021, 2.838, -4.014], [4.014, 9.934, -4.014], [6.021, 8.514, -4.014], [4.014, 4.257, -4.014], [4.014, 5.676, -2.007], [2.007, 1.419, -2.007], [4.014, 0.0, -2.007], [2.007, 7.095, -2.007], [8.028, 5.676, -2.007], [6.021, 1.419, -2.007], [8.028, 0.0, -2.007], [6.021, 7.095, -2.007], [6.021, 8.514, 0.0], [4.014, 4.257, 0.0], [6.021, 2.838, 0.0], [4.014, 9.934, 0.0], [2.007, 8.514, 0.0], [0.0, 4.257, 0.0], [2.007, 2.838, 0.0], [0.0, 9.934, 0.0], [0.0, 0.0, 2.007], [6.021, 7.095, 2.007], [0.0, 5.676, 2.007], [6.021, 1.419, 2.007], [4.014, 0.0, 2.007], [2.007, 7.095, 2.007], [4.014, 5.676, 2.007], [2.007, 1.419, 2.007], [2.007, 2.838, 4.014], [0.0, 9.934, 4.014], [2.007, 8.514, 4.014], [0.0, 4.257, 4.014], [6.021, 2.838, 4.014], [4.014, 9.934, 4.014], [6.021, 8.514, 4.014], [4.014, 4.257, 4.014], [4.014, 5.676, 6.021], [2.007, 1.419, 6.021], [4.014, 0.0, 6.021], [2.007, 7.095, 6.021], [0.0, 5.676, 6.021], [6.021, 1.419, 6.021], [0.0, 0.0, 6.021], [6.021, 7.095, 6.021], [8.012, 9.858, 7.959], [3.996, 9.898, 8.004], [4.018, 4.301, 8.048], [0.008, 4.251, 8.062], [2.054, 2.892, 7.987], [6.014, 2.875, 8.03], [1.998, 8.491, 8.02], [5.969, 8.486, 8.056], [0.152, 11.527, 9.683], [4.12, 11.278, 10.002], [7.933, 5.748, 10.008], [2.197, 1.478, 9.952], [6.096, 1.395, 9.99], [3.882, 5.679, 10.079], [5.885, 7.06, 10.082], [1.898, 7.168, 10.094], [0.484, 10.564, 11.874], [4.619, 9.958, 12.109], [4.026, 4.605, 12.359], [1.428, 8.329, 12.299], [7.95, 5.152, 12.447], [2.084, 1.793, 12.418], [6.502, 1.591, 12.421], [5.636, 7.541, 12.533], [2.55, 10.669, 13.009], [1.979, 6.111, 13.092], [6.888, 9.598, 13.11], [4.384, 2.415, 13.19], [0.138, 3.012, 13.254], [3.446, 8.374, 13.569], [6.055, 4.285, 13.61], [7.761, 7.257, 13.717], [0.408, 0.56, 13.726], [2.417, 3.783, 13.859], [4.99, 11.429, 13.821], [4.25, 6.17, 14.04], [1.016, 9.314, 14.619], [2.827, 1.2, 14.699], [6.43, 1.848, 14.783], [0.3, 4.949, 14.807], [5.596, 8.51, 14.802], [1.805, 6.888, 15.462], [3.366, 10.106, 15.497], [6.958, 10.633, 15.497], [4.355, 3.123, 15.594], [0.771, 2.5, 15.608], [6.182, 6.183, 15.591], [1.238, 11.345, 16.317], [3.989, 7.542, 16.365], [6.667, 3.776, 16.408], [7.574, 8.182, 16.33], [2.212, 4.444, 16.4], [4.824, 0.657, 16.361], [1.789, 8.929, 17.156], [4.482, 5.162, 17.201], [7.127, 1.347, 17.214], [2.743, 1.896, 17.219], [5.392, 9.484, 17.176], [0.129, 5.694, 17.221], [7.682, 10.187, 17.996], [2.366, 6.424, 18.026], [5.029, 2.625, 18.066], [3.224, 10.827, 18.02], [5.917, 7.058, 18.031], [0.559, 3.257, 18.066], [5.519, 11.544, 18.86], [0.17, 7.774, 18.856], [2.882, 3.992, 18.87], [1.116, 0.755, 18.841], [3.779, 8.349, 18.863], [6.465, 4.569, 18.868], [3.426, 1.49, 19.693], [6.068, 9.034, 19.671], [0.755, 5.264, 19.65], [1.609, 9.695, 19.668], [4.297, 5.942, 19.686], [6.976, 2.115, 19.681], [3.897, 10.422, 20.533], [6.536, 6.627, 20.554], [1.272, 2.865, 20.506], [4.85, 3.403, 20.542], [7.52, 10.957, 20.477], [2.14, 7.206, 20.5], [1.837, 0.375, 21.314], [4.398, 7.858, 21.416], [7.15, 4.088, 21.307], [5.356, 1.004, 21.378], [8.008, 8.522, 21.382], [2.691, 4.814, 21.359]]}, "structure_relaxed_in_r2scan": {"lattice_angstrom": [[8.028, 0.0, 0.0], [0.0, 11.353, 0.0], [-1.839, 2.944, 39.806]], "species": ["Sb", "Sb", "Sb", "Sb", "Sb", "Sb", "Ni", "Ni", "Ni", "Ni", "Ni", "Ni", "Ni", "Ni", "Ni", "Ni", "Ni", "Ni", "Ni", "Ni", "Ni", "Ni", "Ni", "As", "As", "Al", "Al", "Al", "Al", "As", "As", "Al", "Al", "As", "Al", "As", "As", "As", "Al", "As", "As", "Al", "Al", "As", "As", "Al", "Al", "Al", "Al", "Al", "Al", "As", "As", "As", "As", "Al", "As", "Al", "As", "Al", "As", "Al", "As", "Al", "As", "Al", "As", "Al", "As", "Al", "As", "Al", "As", "Al", "As", "Al", "As", "Al", "As", "Al", "As", "Al", "As", "Al", "As", "Al", "As", "Al", "As", "Al", "As", "Al", "As", "Al", "As", "Al", "As", "Al", "As", "Al", "As", "Al", "As", "Al", "As", "Al", "As", "Al", "As", "Al", "As", "As", "As", "As", "As", "Al", "Al", "Al", "Al", "Al", "Al", "Al", "As", "As", "Al", "As", "As", "As", "As", "As", "Al", "As", "Al", "Al", "Al", "Ni", "Ni", "Ni", "Ni", "Ni", "Ni", "Ni", "Ni", "Ni", "Ni", "Ni", "Ni", "Ni", "Ni", "Ni", "Ni", "Ni", "Sb", "Sb", "Sb", "Sb", "Sb", "Sb", "Ni", "Ni", "Ni", "Ni", "Ni", "Ni", "Ni", "Ni", "Ni", "Ni", "Ni", "Ni", "Ni", "Ni", "Ni", "Ni", "Ni", "Ni", "Sb", "Sb", "Sb", "Sb", "Sb", "Sb", "Ni", "Ni", "Ni", "Ni", "Ni", "Ni", "Ni", "Ni", "Ni", "Ni", "Ni", "Ni", "Ni", "Ni", "Ni", "Ni", "Ni", "Ni"], "cartesian_positions_angstrom": [[2.306, 3.014, -17.74], [1.538, 10.121, -17.705], [7.677, 6.866, -17.697], [4.069, 6.394, -17.645], [5.035, 10.738, -17.605], [6.816, 2.456, -17.609], [1.921, 7.732, -16.961], [4.361, 4.019, -16.82], [7.49, 11.378, -16.829], [5.658, 8.29, -16.813], [0.175, 4.484, -16.771], [3.432, 9.43, -15.934], [0.072, 9.164, -15.791], [6.032, 5.712, -15.84], [2.168, 5.672, -15.739], [1.774, 11.413, -15.594], [2.05, 3.426, -15.378], [6.164, 3.386, -15.39], [0.064, 1.925, -15.27], [5.854, 10.246, -15.268], [0.106, 6.801, -15.205], [4.092, 7.1, -15.208], [4.05, 2.119, -15.094], [2.02, 7.906, -14.547], [6.198, 7.88, -14.516], [4.1, 4.678, -14.501], [0.062, 4.548, -14.414], [7.933, 10.998, -14.276], [3.817, 11.061, -14.27], [6.003, 1.351, -14.162], [2.041, 1.636, -13.971], [6.01, 8.66, -12.117], [1.993, 8.621, -12.098], [4.064, 4.178, -12.051], [6.017, 2.676, -11.986], [3.982, 10.035, -12.019], [8.001, 4.135, -11.991], [0.006, 10.039, -12.009], [2.031, 2.828, -11.822], [6.019, 7.135, -10.148], [2.009, 7.085, -10.153], [4.039, 5.685, -10.115], [8.007, 5.692, -10.098], [6.012, 1.37, -9.938], [2.015, 1.378, -9.894], [0.0, 11.353, -9.955], [4.011, 11.332, -9.954], [2.008, 8.467, -8.07], [6.025, 8.481, -8.06], [6.018, 2.871, -8.008], [2.009, 2.885, -7.984], [4.017, 4.302, -8.056], [8.023, 4.298, -8.051], [0.007, 9.888, -8.003], [4.013, 9.88, -7.997], [0.0, 0.0, -6.021], [6.021, 7.095, -6.021], [0.0, 5.676, -6.021], [6.021, 1.419, -6.021], [4.014, 0.0, -6.021], [2.007, 7.095, -6.021], [4.014, 5.676, -6.021], [2.007, 1.419, -6.021], [2.007, 2.838, -4.014], [0.0, 9.934, -4.014], [2.007, 8.514, -4.014], [0.0, 4.257, -4.014], [6.021, 2.838, -4.014], [4.014, 9.934, -4.014], [6.021, 8.514, -4.014], [4.014, 4.257, -4.014], [4.014, 5.676, -2.007], [2.007, 1.419, -2.007], [4.014, 0.0, -2.007], [2.007, 7.095, -2.007], [8.028, 5.676, -2.007], [6.021, 1.419, -2.007], [8.028, 0.0, -2.007], [6.021, 7.095, -2.007], [6.021, 8.514, 0.0], [4.014, 4.257, 0.0], [6.021, 2.838, 0.0], [4.014, 9.934, 0.0], [2.007, 8.514, 0.0], [0.0, 4.257, 0.0], [2.007, 2.838, 0.0], [0.0, 9.934, 0.0], [0.0, 0.0, 2.007], [6.021, 7.095, 2.007], [0.0, 5.676, 2.007], [6.021, 1.419, 2.007], [4.014, 0.0, 2.007], [2.007, 7.095, 2.007], [4.014, 5.676, 2.007], [2.007, 1.419, 2.007], [2.007, 2.838, 4.014], [0.0, 9.934, 4.014], [2.007, 8.514, 4.014], [0.0, 4.257, 4.014], [6.021, 2.838, 4.014], [4.014, 9.934, 4.014], [6.021, 8.514, 4.014], [4.014, 4.257, 4.014], [4.014, 5.676, 6.021], [2.007, 1.419, 6.021], [4.014, 0.0, 6.021], [2.007, 7.095, 6.021], [0.0, 5.676, 6.021], [6.021, 1.419, 6.021], [0.0, 0.0, 6.021], [6.021, 7.095, 6.021], [8.022, 9.865, 7.961], [4.008, 9.903, 7.999], [4.022, 4.3, 8.04], [0.012, 4.267, 8.069], [2.053, 2.89, 7.997], [6.023, 2.875, 8.037], [2.011, 8.493, 8.029], [5.981, 8.486, 8.059], [0.152, 11.526, 9.704], [4.135, 11.276, 10.005], [7.952, 5.761, 10.029], [2.208, 1.471, 9.955], [6.101, 1.404, 9.995], [3.903, 5.665, 10.084], [5.895, 7.073, 10.082], [1.927, 7.169, 10.096], [0.501, 10.558, 11.89], [4.589, 9.972, 12.133], [4.041, 4.608, 12.369], [1.483, 8.355, 12.307], [7.963, 5.167, 12.472], [2.069, 1.805, 12.424], [6.481, 1.632, 12.436], [5.639, 7.582, 12.523], [2.543, 10.675, 13.048], [2.004, 6.123, 13.103], [6.882, 9.604, 13.12], [4.347, 2.418, 13.206], [0.148, 3.017, 13.259], [3.451, 8.36, 13.631], [6.065, 4.227, 13.611], [7.799, 7.28, 13.706], [0.396, 0.565, 13.748], [2.404, 3.811, 13.885], [4.97, 11.469, 13.828], [4.307, 6.179, 14.01], [0.984, 9.321, 14.638], [2.802, 1.199, 14.709], [6.426, 1.853, 14.802], [0.287, 4.958, 14.827], [5.615, 8.467, 14.811], [1.807, 6.893, 15.454], [3.35, 10.116, 15.49], [6.937, 10.623, 15.484], [4.333, 3.117, 15.602], [0.765, 2.495, 15.61], [6.198, 6.161, 15.576], [1.217, 11.327, 16.324], [3.989, 7.532, 16.346], [6.648, 3.772, 16.409], [7.579, 8.164, 16.336], [2.219, 4.428, 16.394], [4.815, 0.64, 16.366], [1.771, 8.944, 17.154], [4.475, 5.179, 17.195], [7.102, 1.347, 17.207], [2.738, 1.862, 17.215], [5.379, 9.47, 17.16], [0.141, 5.656, 17.22], [7.652, 10.17, 17.996], [2.365, 6.413, 18.009], [5.019, 2.614, 18.054], [3.214, 10.815, 18.018], [5.919, 7.057, 18.013], [0.551, 3.24, 18.057], [5.51, 11.537, 18.861], [0.179, 7.758, 18.845], [2.879, 3.979, 18.857], [1.102, 0.754, 18.83], [3.771, 8.337, 18.848], [6.455, 4.563, 18.857], [3.412, 1.485, 19.682], [6.056, 9.021, 19.668], [0.749, 5.253, 19.636], [1.596, 9.686, 19.661], [4.301, 5.927, 19.67], [6.981, 2.105, 19.672], [3.877, 10.423, 20.515], [6.529, 6.64, 20.525], [1.262, 2.889, 20.506], [4.854, 3.369, 20.516], [7.53, 10.913, 20.453], [2.156, 7.18, 20.477], [1.822, 0.384, 21.292], [4.391, 7.846, 21.413], [7.142, 4.089, 21.298], [5.373, 0.988, 21.363], [8.005, 8.513, 21.377], [2.704, 4.826, 21.357]]}}, {"contact_face": "(001)", "contact_strains_percent": [4.0, -2.1], "area_angstrom2": 91.1, "formula": "Al52As52Ni71Sb24", "electron_barrier_eV": 0.85, "hole_barrier_eV": 1.14, "interface_energy_J_per_m2": 0.95, "k_mesh": [4, 2, 1], "largest_force_eV_per_angstrom": 0.038, "relaxation_settled": true, "thickest_mixed_layer_angstrom": 0.0, "contact_atoms": 95, "contact_atoms_over_3.6_angstrom_from_the_semiconductors": 65, "structure_from_the_learned_potential": {"lattice_angstrom": [[4.014, 5.676, 0.0], [-12.041, 5.676, 0.0], [4.921, 1.121, 39.71]], "species": ["Ni", "Ni", "Ni", "Ni", "Ni", "Ni", "Ni", "Ni", "Ni", "Sb", "Sb", "Ni", "Ni", "Sb", "Sb", "Ni", "Ni", "Sb", "Sb", "Sb", "Ni", "Sb", "Ni", "Ni", "Ni", "Ni", "Ni", "Ni", "Ni", "Ni", "Ni", "Al", "As", "Al", "Al", "Al", "As", "As", "As", "As", "As", "As", "Al", "Al", "As", "Al", "Al", "Al", "Al", "Al", "Al", "As", "As", "As", "As", "Al", "As", "Al", "As", "Al", "As", "Al", "As", "Al", "As", "Al", "As", "Al", "As", "Al", "As", "Al", "As", "Al", "As", "Al", "As", "Al", "As", "Al", "As", "Al", "As", "Al", "As", "Al", "As", "Al", "As", "Al", "As", "Al", "As", "Al", "As", "Al", "As", "Al", "As", "Al", "As", "Al", "As", "Al", "As", "Al", "As", "Al", "As", "Al", "As", "As", "As", "As", "As", "Al", "Al", "Al", "Al", "Al", "Al", "Al", "As", "Al", "As", "As", "As", "As", "As", "Al", "Al", "As", "Al", "As", "Al", "Ni", "Ni", "Ni", "Ni", "Ni", "Ni", "Ni", "Ni", "Ni", "Ni", "Sb", "Sb", "Ni", "Ni", "Sb", "Sb", "Sb", "Sb", "Ni", "Ni", "Sb", "Sb", "Ni", "Ni", "Ni", "Ni", "Ni", "Ni", "Ni", "Ni", "Ni", "Ni", "Ni", "Ni", "Ni", "Ni", "Ni", "Ni", "Ni", "Ni", "Sb", "Sb", "Sb", "Sb", "Ni", "Ni", "Ni", "Ni", "Ni", "Ni", "Ni", "Ni", "Sb", "Sb", "Sb", "Sb", "Ni", "Ni", "Ni", "Ni", "Ni", "Ni", "Ni", "Ni"], "cartesian_positions_angstrom": [[-1.223, 2.582, -16.93], [-5.644, 10.447, -16.888], [0.294, 7.537, -16.88], [1.3, 3.309, -16.882], [-8.224, 9.681, -16.865], [-4.692, 6.132, -16.804], [-2.183, 6.815, -16.82], [-7.181, 5.447, -16.773], [-11.529, 6.497, -16.292], [-3.925, 8.626, -16.26], [-8.945, 7.238, -16.256], [-6.418, 7.947, -16.238], [-5.439, 3.638, -16.229], [2.047, 5.757, -16.188], [-2.923, 4.369, -16.171], [-0.464, 5.05, -16.117], [-2.499, 2.144, -14.714], [-6.91, 10.18, -14.712], [0.019, 2.848, -14.666], [-1.058, 7.167, -14.538], [2.492, 3.736, -14.528], [-5.879, 5.967, -14.501], [-8.39, 5.258, -14.412], [-6.71, 3.437, -14.042], [-10.174, 6.973, -14.066], [-4.275, 4.022, -14.067], [-5.214, 8.44, -14.014], [-7.72, 7.765, -13.951], [3.336, 6.054, -13.784], [0.8, 5.641, -13.736], [-1.708, 4.093, -13.311], [-2.204, 1.867, -12.366], [-8.15, 4.166, -12.305], [-10.029, 8.452, -12.174], [-5.728, 3.004, -12.004], [-6.382, 8.511, -11.999], [-8.246, 10.177, -11.982], [0.1, 4.39, -11.926], [-3.551, 4.195, -11.9], [-10.01, 7.061, -10.1], [-6.07, 7.017, -10.091], [-1.951, 7.193, -10.061], [-8.07, 5.576, -10.132], [-3.937, 5.763, -10.062], [-1.99, 1.427, -9.961], [0.013, 5.717, -9.902], [-8.038, 11.399, -9.888], [-6.025, 8.454, -8.046], [-10.012, 8.473, -8.054], [-1.996, 8.555, -8.011], [-2.023, 2.889, -8.003], [-8.053, 4.23, -8.072], [-4.014, 4.32, -8.052], [-8.008, 9.882, -7.994], [0.018, 4.225, -7.985], [-8.028, 5.676, -6.021], [-6.021, 7.095, -6.021], [-4.014, 5.676, -6.021], [-2.007, 7.095, -6.021], [-12.041, 5.676, -6.021], [-10.034, 7.095, -6.021], [0.0, 5.676, -6.021], [-2.007, 1.419, -6.021], [-6.021, 8.514, -4.014], [-8.028, 4.257, -4.014], [-6.021, 2.838, -4.014], [-4.014, 4.257, -4.014], [-10.034, 8.514, -4.014], [-8.028, 9.934, -4.014], [-2.007, 2.838, -4.014], [0.0, 4.257, -4.014], [-8.028, 5.676, -2.007], [-6.021, 7.095, -2.007], [-4.014, 5.676, -2.007], [-2.007, 7.095, -2.007], [0.0, 0.0, -2.007], [-10.034, 7.095, -2.007], [0.0, 5.676, -2.007], [-2.007, 1.419, -2.007], [-6.021, 8.514, 0.0], [-8.028, 4.257, 0.0], [-6.021, 2.838, 0.0], [-4.014, 4.257, 0.0], [-10.034, 8.514, 0.0], [-8.028, 9.934, 0.0], [-2.007, 2.838, 0.0], [0.0, 4.257, 0.0], [-8.028, 5.676, 2.007], [-6.021, 7.095, 2.007], [-4.014, 5.676, 2.007], [-2.007, 7.095, 2.007], [-12.041, 5.676, 2.007], [-10.034, 7.095, 2.007], [0.0, 5.676, 2.007], [-2.007, 1.419, 2.007], [-6.021, 8.514, 4.014], [-8.028, 4.257, 4.014], [-6.021, 2.838, 4.014], [-4.014, 4.257, 4.014], [2.007, 2.838, 4.014], [-8.028, 9.934, 4.014], [-2.007, 2.838, 4.014], [0.0, 4.257, 4.014], [-8.028, 5.676, 6.021], [-6.021, 7.095, 6.021], [-4.014, 5.676, 6.021], [-2.007, 7.095, 6.021], [-12.041, 5.676, 6.021], [-10.034, 7.095, 6.021], [0.0, 5.676, 6.021], [-2.007, 1.419, 6.021], [-4.014, 4.224, 7.985], [-8.011, 4.223, 7.997], [-0.031, 4.2, 8.056], [-8.015, 10.017, 8.082], [-6.04, 8.563, 8.009], [-10.007, 8.563, 7.998], [-2.039, 2.784, 8.034], [-1.984, 8.466, 8.063], [-4.048, 5.773, 9.851], [-8.037, 5.644, 9.975], [-7.97, 11.533, 10.047], [-6.086, 7.116, 9.988], [-0.072, 5.506, 10.13], [-9.932, 7.22, 10.052], [-2.117, 1.317, 10.049], [-1.975, 7.046, 10.102], [-4.242, 4.5, 11.879], [-8.022, 4.118, 11.879], [-9.786, 8.752, 11.974], [-2.493, 2.734, 11.998], [-7.605, 10.471, 12.223], [-1.911, 8.377, 12.232], [-0.234, 4.01, 12.279], [-5.745, 7.721, 12.326], [-5.749, 9.872, 13.453], [-4.738, 5.85, 13.747], [-7.283, 5.12, 13.882], [0.241, 7.429, 13.92], [-8.417, 9.195, 13.896], [-1.286, 2.386, 13.99], [-2.212, 6.711, 14.01], [1.148, 3.055, 14.005], [-11.572, 6.0, 14.294], [-0.504, 4.943, 14.424], [-9.118, 6.805, 14.448], [1.982, 5.584, 14.552], [-6.529, 7.522, 14.557], [-5.532, 3.401, 14.616], [-2.997, 4.178, 14.688], [-4.034, 8.281, 14.709], [-7.055, 9.699, 16.119], [-6.043, 5.48, 16.167], [-8.584, 4.746, 16.166], [-9.566, 9.004, 16.168], [-1.004, 6.935, 16.252], [-0.031, 2.636, 16.249], [-2.52, 1.97, 16.265], [-3.552, 6.201, 16.273], [-10.335, 6.503, 16.73], [3.248, 5.825, 16.786], [-7.843, 7.226, 16.785], [0.743, 5.138, 16.808], [-1.726, 4.466, 16.877], [-4.284, 3.719, 16.889], [-5.336, 7.943, 16.89], [-2.776, 8.696, 16.909], [-4.804, 5.847, 18.421], [-5.808, 10.094, 18.361], [1.25, 3.01, 18.385], [0.246, 7.278, 18.45], [-7.311, 5.125, 18.372], [-8.312, 9.369, 18.344], [-1.286, 2.288, 18.44], [-2.278, 6.556, 18.438], [-4.053, 8.325, 19.059], [-9.082, 6.888, 18.996], [1.998, 5.487, 19.026], [-3.018, 4.084, 19.057], [-5.543, 3.369, 19.062], [-6.588, 7.602, 19.033], [-11.56, 6.19, 18.999], [-0.494, 4.786, 19.052], [-8.566, 4.778, 20.633], [-9.573, 9.028, 20.626], [-2.527, 1.936, 20.712], [-3.514, 6.208, 20.67], [-6.054, 5.496, 20.659], [-7.061, 9.742, 20.613], [-0.024, 2.636, 20.651], [-1.017, 6.903, 20.697], [-2.764, 8.699, 21.291], [-7.844, 7.252, 21.272], [3.24, 5.839, 21.296], [-1.745, 4.434, 21.296], [-4.288, 3.715, 21.278], [-5.32, 7.968, 21.28], [-10.329, 6.528, 21.303], [0.747, 5.123, 21.32]]}, "structure_relaxed_in_r2scan": {"lattice_angstrom": [[4.014, 5.676, 0.0], [-12.041, 5.676, 0.0], [4.92, 1.118, 39.698]], "species": ["Ni", "Ni", "Ni", "Ni", "Ni", "Ni", "Ni", "Ni", "Ni", "Sb", "Sb", "Ni", "Ni", "Sb", "Sb", "Ni", "Ni", "Sb", "Sb", "Sb", "Ni", "Sb", "Ni", "Ni", "Ni", "Ni", "Ni", "Ni", "Ni", "Ni", "Ni", "Al", "As", "Al", "Al", "Al", "As", "As", "As", "As", "As", "As", "Al", "Al", "As", "Al", "Al", "Al", "Al", "Al", "Al", "As", "As", "As", "As", "Al", "As", "Al", "As", "Al", "As", "Al", "As", "Al", "As", "Al", "As", "Al", "As", "Al", "As", "Al", "As", "Al", "As", "Al", "As", "Al", "As", "Al", "As", "Al", "As", "Al", "As", "Al", "As", "Al", "As", "Al", "As", "Al", "As", "Al", "As", "Al", "As", "Al", "As", "Al", "As", "Al", "As", "Al", "As", "Al", "As", "Al", "As", "Al", "As", "As", "As", "As", "As", "Al", "Al", "Al", "Al", "Al", "Al", "Al", "As", "Al", "As", "As", "As", "As", "As", "Al", "Al", "As", "Al", "As", "Al", "Ni", "Ni", "Ni", "Ni", "Ni", "Ni", "Ni", "Ni", "Ni", "Ni", "Sb", "Sb", "Ni", "Ni", "Sb", "Sb", "Sb", "Sb", "Ni", "Ni", "Sb", "Sb", "Ni", "Ni", "Ni", "Ni", "Ni", "Ni", "Ni", "Ni", "Ni", "Ni", "Ni", "Ni", "Ni", "Ni", "Ni", "Ni", "Ni", "Ni", "Sb", "Sb", "Sb", "Sb", "Ni", "Ni", "Ni", "Ni", "Ni", "Ni", "Ni", "Ni", "Sb", "Sb", "Sb", "Sb", "Ni", "Ni", "Ni", "Ni", "Ni", "Ni", "Ni", "Ni"], "cartesian_positions_angstrom": [[-1.232, 2.576, -16.932], [-5.637, 10.453, -16.89], [0.285, 7.529, -16.878], [1.303, 3.314, -16.886], [-8.231, 9.67, -16.867], [-4.674, 6.154, -16.813], [-2.192, 6.807, -16.816], [-7.186, 5.46, -16.787], [-11.536, 6.482, -16.275], [-3.914, 8.639, -16.247], [-8.952, 7.232, -16.241], [-6.414, 7.956, -16.232], [-5.424, 3.656, -16.215], [2.04, 5.747, -16.16], [-2.924, 4.363, -16.19], [-0.481, 5.05, -16.078], [-2.487, 2.156, -14.718], [-6.912, 10.167, -14.72], [0.029, 2.835, -14.686], [-1.038, 7.198, -14.562], [2.496, 3.723, -14.511], [-5.896, 5.958, -14.539], [-8.388, 5.257, -14.372], [-6.707, 3.413, -14.032], [-10.181, 6.949, -14.056], [-4.258, 4.071, -14.078], [-5.2, 8.436, -14.013], [-7.704, 7.75, -13.97], [3.341, 6.046, -13.768], [0.798, 5.684, -13.726], [-1.683, 4.093, -13.328], [-2.205, 1.887, -12.36], [-8.14, 4.151, -12.292], [-10.018, 8.429, -12.172], [-5.709, 2.992, -11.996], [-6.386, 8.542, -11.993], [-8.272, 10.17, -11.962], [0.128, 4.377, -11.938], [-3.53, 4.193, -11.906], [-10.014, 7.063, -10.079], [-6.077, 7.022, -10.093], [-1.955, 7.188, -10.052], [-8.074, 5.572, -10.138], [-3.948, 5.763, -10.076], [-2.013, 1.424, -9.942], [0.0, 5.699, -9.914], [-8.05, 11.412, -9.887], [-6.026, 8.456, -8.055], [-10.016, 8.48, -8.056], [-1.995, 8.555, -8.019], [-2.034, 2.894, -8.005], [-8.05, 4.233, -8.064], [-4.018, 4.332, -8.052], [-8.009, 9.889, -7.99], [0.011, 4.226, -7.976], [-8.028, 5.676, -6.021], [-6.021, 7.095, -6.021], [-4.014, 5.676, -6.021], [-2.007, 7.095, -6.021], [-12.041, 5.676, -6.021], [-10.034, 7.095, -6.021], [0.0, 5.676, -6.021], [-2.007, 1.419, -6.021], [-6.021, 8.514, -4.014], [-8.028, 4.257, -4.014], [-6.021, 2.838, -4.014], [-4.014, 4.257, -4.014], [-10.034, 8.514, -4.014], [-8.028, 9.934, -4.014], [-2.007, 2.838, -4.014], [0.0, 4.257, -4.014], [-8.028, 5.676, -2.007], [-6.021, 7.095, -2.007], [-4.014, 5.676, -2.007], [-2.007, 7.095, -2.007], [0.0, 0.0, -2.007], [-10.034, 7.095, -2.007], [0.0, 5.676, -2.007], [-2.007, 1.419, -2.007], [-6.021, 8.514, 0.0], [-8.028, 4.257, 0.0], [-6.021, 2.838, 0.0], [-4.014, 4.257, 0.0], [-10.034, 8.514, 0.0], [-8.028, 9.934, 0.0], [-2.007, 2.838, 0.0], [0.0, 4.257, 0.0], [-8.028, 5.676, 2.007], [-6.021, 7.095, 2.007], [-4.014, 5.676, 2.007], [-2.007, 7.095, 2.007], [-12.041, 5.676, 2.007], [-10.034, 7.095, 2.007], [0.0, 5.676, 2.007], [-2.007, 1.419, 2.007], [-6.021, 8.514, 4.014], [-8.028, 4.257, 4.014], [-6.021, 2.838, 4.014], [-4.014, 4.257, 4.014], [2.007, 2.838, 4.014], [-8.028, 9.934, 4.014], [-2.007, 2.838, 4.014], [0.0, 4.257, 4.014], [-8.028, 5.676, 6.021], [-6.021, 7.095, 6.021], [-4.014, 5.676, 6.021], [-2.007, 7.095, 6.021], [-12.041, 5.676, 6.021], [-10.034, 7.095, 6.021], [0.0, 5.676, 6.021], [-2.007, 1.419, 6.021], [-4.014, 4.231, 7.978], [-8.018, 4.228, 7.995], [-0.027, 4.211, 8.051], [-8.015, 10.025, 8.074], [-6.047, 8.563, 8.018], [-10.004, 8.566, 8.004], [-2.037, 2.792, 8.038], [-1.99, 8.475, 8.063], [-4.052, 5.769, 9.862], [-8.044, 5.634, 9.992], [-7.972, 11.537, 10.048], [-6.095, 7.11, 9.982], [-0.075, 5.516, 10.139], [-9.933, 7.222, 10.045], [-2.116, 1.324, 10.035], [-1.982, 7.057, 10.081], [-4.256, 4.464, 11.861], [-8.032, 4.097, 11.897], [-9.766, 8.77, 11.96], [-2.465, 2.753, 11.987], [-7.587, 10.476, 12.22], [-1.913, 8.357, 12.239], [-0.218, 4.02, 12.263], [-5.756, 7.684, 12.345], [-5.751, 9.84, 13.475], [-4.738, 5.833, 13.749], [-7.297, 5.161, 13.867], [0.265, 7.414, 13.923], [-8.395, 9.187, 13.893], [-1.274, 2.384, 14.0], [-2.225, 6.699, 14.009], [1.146, 3.069, 14.0], [-11.562, 5.968, 14.283], [-0.504, 4.957, 14.398], [-9.133, 6.826, 14.496], [1.988, 5.585, 14.602], [-6.514, 7.5, 14.578], [-5.532, 3.386, 14.62], [-3.006, 4.167, 14.694], [-4.022, 8.278, 14.728], [-7.062, 9.697, 16.124], [-6.051, 5.464, 16.156], [-8.603, 4.741, 16.138], [-9.554, 9.022, 16.149], [-1.01, 6.925, 16.238], [-0.021, 2.638, 16.23], [-2.53, 1.97, 16.268], [-3.563, 6.188, 16.256], [-10.347, 6.494, 16.757], [3.267, 5.85, 16.812], [-7.839, 7.225, 16.799], [0.722, 5.138, 16.824], [-1.728, 4.455, 16.872], [-4.29, 3.708, 16.899], [-5.343, 7.941, 16.89], [-2.771, 8.699, 16.924], [-4.803, 5.853, 18.402], [-5.79, 10.094, 18.355], [1.256, 3.012, 18.361], [0.237, 7.278, 18.441], [-7.314, 5.116, 18.363], [-8.318, 9.362, 18.345], [-1.29, 2.277, 18.418], [-2.29, 6.543, 18.412], [-4.053, 8.315, 19.075], [-9.083, 6.887, 19.01], [1.991, 5.479, 19.027], [-3.018, 4.085, 19.065], [-5.542, 3.377, 19.065], [-6.591, 7.598, 19.034], [-11.556, 6.186, 19.02], [-0.504, 4.777, 19.058], [-8.566, 4.777, 20.631], [-9.582, 9.018, 20.629], [-2.523, 1.946, 20.686], [-3.515, 6.207, 20.651], [-6.052, 5.496, 20.645], [-7.064, 9.738, 20.592], [-0.021, 2.635, 20.626], [-1.021, 6.9, 20.678], [-2.763, 8.703, 21.296], [-7.842, 7.251, 21.282], [3.249, 5.847, 21.291], [-1.735, 4.44, 21.306], [-4.287, 3.707, 21.29], [-5.34, 7.962, 21.288], [-10.325, 6.519, 21.321], [0.743, 5.119, 21.308]]}}, {"contact_face": "(100)", "contact_strains_percent": [0.5, -4.0], "area_angstrom2": 91.1, "formula": "Al55As55Ni84Sb27", "electron_barrier_eV": 0.72, "hole_barrier_eV": 1.28, "interface_energy_J_per_m2": 0.95, "rough_electron_barriers_at_the_semiconductors_upper_and_lower_faces_from_the_field_in_its_middle_eV": [0.81, 0.62], "k_mesh": [4, 2, 1], "largest_force_eV_per_angstrom": 0.084, "relaxation_settled": true, "thickest_mixed_layer_angstrom": 1.8, "contact_atoms": 111, "contact_atoms_over_3.6_angstrom_from_the_semiconductors": 75, "structure_from_the_learned_potential": {"lattice_angstrom": [[4.014, 5.676, 0.0], [-12.041, 5.676, 0.0], [4.797, -3.618, 42.883]], "species": ["Ni", "Ni", "Ni", "Sb", "Sb", "Ni", "Ni", "Ni", "Ni", "Ni", "Ni", "Sb", "Ni", "Sb", "Ni", "Ni", "Ni", "Ni", "Sb", "Sb", "Ni", "Ni", "Sb", "Ni", "Ni", "Ni", "Ni", "Ni", "Al", "Al", "As", "As", "Al", "Al", "As", "As", "Ni", "Ni", "As", "As", "As", "Al", "As", "Al", "Al", "Al", "Al", "Al", "Al", "Al", "As", "As", "As", "As", "Al", "As", "Al", "As", "Al", "As", "Al", "As", "Al", "As", "Al", "As", "Al", "As", "Al", "As", "Al", "As", "Al", "As", "Al", "As", "Al", "As", "Al", "As", "Al", "As", "Al", "As", "Al", "As", "Al", "As", "Al", "As", "Al", "As", "Al", "As", "Al", "As", "Al", "As", "Al", "As", "Al", "As", "Al", "As", "Al", "As", "Al", "As", "Al", "As", "As", "As", "As", "As", "Al", "Al", "Al", "Al", "Al", "Al", "As", "Al", "Al", "As", "As", "As", "Al", "As", "As", "Al", "Al", "Al", "As", "As", "As", "Al", "Al", "Ni", "As", "Al", "As", "Ni", "Ni", "Ni", "Sb", "Ni", "Sb", "Ni", "Ni", "Sb", "Ni", "Ni", "Ni", "Ni", "Sb", "Ni", "Ni", "Ni", "Ni", "Ni", "Ni", "Sb", "Ni", "Ni", "Ni", "Ni", "Sb", "Ni", "Ni", "Sb", "Ni", "Sb", "Ni", "Ni", "Ni", "Ni", "Ni", "Ni", "Ni", "Ni", "Ni", "Ni", "Ni", "Ni", "Ni", "Sb", "Sb", "Sb", "Sb", "Sb", "Sb", "Sb", "Sb", "Ni", "Ni", "Ni", "Ni", "Ni", "Ni", "Ni", "Ni", "Ni", "Ni", "Ni", "Ni", "Ni", "Ni", "Ni", "Ni", "Ni", "Ni", "Ni", "Ni", "Ni", "Ni", "Ni", "Ni", "Sb", "Sb", "Sb", "Sb"], "cartesian_positions_angstrom": [[1.603, 6.802, -16.197], [-0.821, 6.155, -16.142], [-5.788, 4.824, -16.029], [-4.043, 3.0, -16.054], [-10.102, 5.812, -15.945], [-7.594, 6.654, -15.982], [-3.265, 5.468, -16.009], [-6.832, 9.058, -15.928], [-1.56, 3.646, -15.999], [-2.502, 8.009, -15.948], [-8.71, 10.697, -15.896], [-5.047, 7.314, -15.881], [-4.273, 9.753, -15.872], [0.856, 4.335, -15.865], [-9.374, 8.278, -15.749], [0.057, 1.772, -15.87], [-7.714, 8.201, -13.902], [-5.358, 3.398, -13.931], [-7.167, 5.299, -13.893], [-1.927, 6.308, -13.911], [-11.552, 5.806, -13.828], [-2.746, 3.819, -13.871], [-1.745, 1.219, -13.882], [-4.541, 5.773, -13.778], [-0.007, 3.041, -13.739], [-3.736, 8.242, -13.731], [-5.713, 9.818, -13.645], [2.294, 4.261, -13.584], [-9.906, 7.453, -13.385], [-5.779, 7.501, -12.597], [-7.774, 9.815, -12.216], [-4.123, 4.192, -12.028], [-1.662, 3.126, -11.893], [-2.154, 8.331, -11.876], [0.768, 3.955, -11.773], [-4.389, 9.542, -11.723], [-10.027, 5.685, -11.608], [-8.122, 7.492, -11.562], [-10.125, 7.646, -10.34], [-6.111, 7.063, -10.083], [-1.91, 1.462, -10.073], [-7.889, 11.409, -10.095], [-2.013, 6.918, -9.957], [0.13, 5.658, -10.057], [-8.153, 5.639, -9.994], [-4.11, 5.606, -10.009], [-6.045, 8.5, -8.041], [-2.015, 8.475, -8.018], [-1.975, 2.827, -8.02], [-10.011, 8.566, -8.002], [-7.995, 9.984, -8.076], [-8.05, 4.229, -8.008], [-4.026, 4.204, -8.018], [0.019, 4.276, -8.026], [-8.028, 5.676, -6.021], [-6.021, 7.095, -6.021], [-4.014, 5.676, -6.021], [-2.007, 7.095, -6.021], [-12.041, 5.676, -6.021], [-10.034, 7.095, -6.021], [0.0, 5.676, -6.021], [-2.007, 1.419, -6.021], [-6.021, 8.514, -4.014], [-8.028, 4.257, -4.014], [-6.021, 2.838, -4.014], [-4.014, 4.257, -4.014], [-10.034, 8.514, -4.014], [-8.028, 9.934, -4.014], [-2.007, 2.838, -4.014], [0.0, 4.257, -4.014], [-8.028, 5.676, -2.007], [-6.021, 7.095, -2.007], [-4.014, 5.676, -2.007], [-2.007, 7.095, -2.007], [0.0, 0.0, -2.007], [-10.034, 7.095, -2.007], [0.0, 5.676, -2.007], [-2.007, 1.419, -2.007], [-6.021, 8.514, 0.0], [-8.028, 4.257, 0.0], [-6.021, 2.838, 0.0], [-4.014, 4.257, 0.0], [-10.034, 8.514, 0.0], [-8.028, 9.934, 0.0], [-2.007, 2.838, 0.0], [0.0, 4.257, 0.0], [-8.028, 5.676, 2.007], [-6.021, 7.095, 2.007], [-4.014, 5.676, 2.007], [-2.007, 7.095, 2.007], [-12.041, 5.676, 2.007], [-10.034, 7.095, 2.007], [0.0, 5.676, 2.007], [-2.007, 1.419, 2.007], [-6.021, 8.514, 4.014], [-8.028, 4.257, 4.014], [-6.021, 2.838, 4.014], [-4.014, 4.257, 4.014], [2.007, 2.838, 4.014], [-8.028, 9.934, 4.014], [-2.007, 2.838, 4.014], [0.0, 4.257, 4.014], [-8.028, 5.676, 6.021], [-6.021, 7.095, 6.021], [-4.014, 5.676, 6.021], [-2.007, 7.095, 6.021], [-12.041, 5.676, 6.021], [-10.034, 7.095, 6.021], [0.0, 5.676, 6.021], [-2.007, 1.419, 6.021], [-8.044, 9.903, 8.013], [-8.039, 4.224, 8.018], [-0.009, 4.294, 8.052], [-3.991, 4.277, 8.063], [-10.062, 8.522, 7.988], [-2.0, 2.854, 8.018], [-1.992, 8.53, 8.029], [-6.03, 8.477, 8.04], [-8.087, 11.343, 9.992], [-0.028, 5.812, 10.001], [-10.065, 6.994, 9.911], [-8.045, 5.606, 10.03], [-3.914, 5.659, 10.114], [-5.998, 6.981, 10.031], [-2.013, 1.468, 10.068], [-2.014, 7.221, 10.126], [-10.169, 8.474, 11.801], [-8.116, 9.755, 11.865], [0.009, 4.331, 11.913], [-2.1, 3.055, 11.94], [-6.061, 8.434, 11.968], [-5.957, 3.07, 12.094], [-8.132, 4.274, 12.128], [-4.042, 4.57, 12.312], [-10.836, 7.082, 13.682], [-8.52, 5.989, 13.874], [-7.659, 10.498, 14.096], [-3.029, 3.328, 14.11], [-6.446, 7.426, 14.199], [-0.644, 4.188, 14.262], [-1.285, 7.846, 14.334], [0.218, 2.105, 15.694], [-10.128, 5.914, 15.743], [-0.988, 6.086, 15.8], [1.628, 6.924, 15.577], [-6.934, 9.081, 15.844], [-3.458, 5.412, 15.937], [-7.663, 6.604, 16.043], [-5.161, 7.234, 16.093], [-4.415, 9.725, 16.092], [-2.673, 7.948, 16.156], [0.829, 4.536, 16.125], [3.35, 5.245, 16.117], [-5.952, 4.746, 16.174], [-9.41, 8.463, 16.15], [-4.207, 2.942, 16.265], [-1.684, 3.614, 16.268], [-1.053, 1.259, 17.958], [0.518, 6.198, 18.015], [-8.83, 5.763, 18.126], [-2.08, 5.387, 18.174], [-7.288, 10.769, 18.18], [-10.566, 7.536, 18.196], [-3.841, 7.163, 18.26], [-5.577, 8.912, 18.229], [-4.534, 4.65, 18.267], [-6.314, 6.427, 18.265], [-8.046, 8.223, 18.258], [-7.092, 3.925, 18.301], [-0.251, 3.705, 18.312], [-2.817, 2.954, 18.364], [-1.322, 7.853, 18.363], [2.236, 4.416, 18.29], [-5.218, 7.404, 20.422], [-10.222, 6.005, 20.352], [0.822, 4.585, 20.447], [-4.206, 3.142, 20.494], [-2.711, 8.099, 20.478], [-7.712, 6.693, 20.396], [3.356, 5.296, 20.374], [-1.683, 3.858, 20.462], [-5.95, 4.879, 20.438], [-6.955, 9.158, 20.387], [0.05, 2.053, 20.356], [-0.93, 6.296, 20.41], [-4.461, 9.866, 20.406], [-9.471, 8.455, 20.382], [1.578, 7.005, 20.341], [-3.446, 5.592, 20.431], [-1.297, 7.88, 22.63], [-6.313, 6.456, 22.575], [-7.309, 10.74, 22.527], [-0.281, 3.648, 22.602], [-3.804, 7.173, 22.609], [-8.823, 5.766, 22.537], [2.222, 4.364, 22.568], [-2.796, 2.933, 22.621], [-5.546, 8.912, 22.548], [-10.576, 7.51, 22.522], [0.479, 6.102, 22.576], [-4.551, 4.665, 22.63], [-7.059, 3.957, 22.594], [-8.075, 8.214, 22.524], [-1.055, 1.138, 22.543], [-2.059, 5.38, 22.613], [-5.235, 7.365, 24.73], [-10.221, 6.002, 24.693], [0.818, 4.591, 24.797], [-4.225, 3.163, 24.778], [-2.717, 8.084, 24.815], [-7.71, 6.686, 24.708], [3.34, 5.304, 24.704], [-1.663, 3.88, 24.775], [-5.967, 4.877, 24.886], [-6.968, 9.144, 24.618], [0.079, 2.078, 24.717], [-0.927, 6.316, 24.768], [-4.438, 9.861, 24.693], [-9.484, 8.463, 24.668], [1.568, 7.042, 24.76], [-3.464, 5.582, 24.812]]}, "structure_relaxed_in_r2scan": {"lattice_angstrom": [[4.014, 5.676, 0.0], [-12.041, 5.676, 0.0], [4.803, -3.622, 42.856]], "species": ["Ni", "Ni", "Ni", "Sb", "Sb", "Ni", "Ni", "Ni", "Ni", "Ni", "Ni", "Sb", "Ni", "Sb", "Ni", "Ni", "Ni", "Ni", "Sb", "Sb", "Ni", "Ni", "Sb", "Ni", "Ni", "Ni", "Ni", "Ni", "Al", "Al", "As", "As", "Al", "Al", "As", "As", "Ni", "Ni", "As", "As", "As", "Al", "As", "Al", "Al", "Al", "Al", "Al", "Al", "Al", "As", "As", "As", "As", "Al", "As", "Al", "As", "Al", "As", "Al", "As", "Al", "As", "Al", "As", "Al", "As", "Al", "As", "Al", "As", "Al", "As", "Al", "As", "Al", "As", "Al", "As", "Al", "As", "Al", "As", "Al", "As", "Al", "As", "Al", "As", "Al", "As", "Al", "As", "Al", "As", "Al", "As", "Al", "As", "Al", "As", "Al", "As", "Al", "As", "Al", "As", "Al", "As", "As", "As", "As", "As", "Al", "Al", "Al", "Al", "Al", "Al", "As", "Al", "Al", "As", "As", "As", "Al", "As", "As", "Al", "Al", "Al", "As", "As", "As", "Al", "Al", "Ni", "As", "Al", "As", "Ni", "Ni", "Ni", "Sb", "Ni", "Sb", "Ni", "Ni", "Sb", "Ni", "Ni", "Ni", "Ni", "Sb", "Ni", "Ni", "Ni", "Ni", "Ni", "Ni", "Sb", "Ni", "Ni", "Ni", "Ni", "Sb", "Ni", "Ni", "Sb", "Ni", "Sb", "Ni", "Ni", "Ni", "Ni", "Ni", "Ni", "Ni", "Ni", "Ni", "Ni", "Ni", "Ni", "Ni", "Sb", "Sb", "Sb", "Sb", "Sb", "Sb", "Sb", "Sb", "Ni", "Ni", "Ni", "Ni", "Ni", "Ni", "Ni", "Ni", "Ni", "Ni", "Ni", "Ni", "Ni", "Ni", "Ni", "Ni", "Ni", "Ni", "Ni", "Ni", "Ni", "Ni", "Ni", "Ni", "Sb", "Sb", "Sb", "Sb"], "cartesian_positions_angstrom": [[1.602, 6.807, -16.182], [-0.819, 6.16, -16.125], [-5.798, 4.812, -16.037], [-4.041, 3.001, -16.048], [-10.101, 5.807, -15.944], [-7.594, 6.652, -15.948], [-3.264, 5.466, -16.016], [-6.82, 9.057, -15.949], [-1.546, 3.67, -16.012], [-2.504, 8.013, -15.949], [-8.719, 10.684, -15.896], [-5.051, 7.299, -15.854], [-4.286, 9.756, -15.902], [0.859, 4.337, -15.856], [-9.385, 8.263, -15.746], [0.061, 1.764, -15.836], [-7.745, 8.294, -13.9], [-5.349, 3.39, -13.923], [-7.174, 5.257, -13.896], [-1.977, 6.337, -13.907], [-11.541, 5.764, -13.85], [-2.704, 3.826, -13.885], [-1.723, 1.22, -13.87], [-4.554, 5.763, -13.754], [-0.001, 3.062, -13.724], [-3.745, 8.248, -13.733], [-5.633, 9.887, -13.616], [2.284, 4.275, -13.587], [-9.91, 7.435, -13.389], [-5.825, 7.509, -12.646], [-7.797, 9.858, -12.205], [-4.086, 4.153, -12.025], [-1.67, 3.116, -11.874], [-2.174, 8.369, -11.863], [0.751, 3.968, -11.762], [-4.47, 9.436, -11.629], [-10.016, 5.706, -11.587], [-8.13, 7.527, -11.547], [-10.162, 7.659, -10.341], [-6.121, 7.053, -10.09], [-1.911, 1.45, -10.061], [-7.886, 11.41, -10.081], [-2.016, 6.92, -9.955], [0.122, 5.659, -10.039], [-8.116, 5.609, -10.034], [-4.114, 5.608, -10.046], [-6.052, 8.492, -8.059], [-2.02, 8.482, -8.031], [-1.982, 2.832, -8.032], [-10.013, 8.571, -8.009], [-7.998, 9.984, -8.055], [-8.059, 4.233, -8.009], [-4.028, 4.219, -8.024], [0.016, 4.277, -8.01], [-8.028, 5.676, -6.021], [-6.021, 7.095, -6.021], [-4.014, 5.676, -6.021], [-2.007, 7.095, -6.021], [-12.041, 5.676, -6.021], [-10.034, 7.095, -6.021], [0.0, 5.676, -6.021], [-2.007, 1.419, -6.021], [-6.021, 8.514, -4.014], [-8.028, 4.257, -4.014], [-6.021, 2.838, -4.014], [-4.014, 4.257, -4.014], [-10.034, 8.514, -4.014], [-8.028, 9.934, -4.014], [-2.007, 2.838, -4.014], [0.0, 4.257, -4.014], [-8.028, 5.676, -2.007], [-6.021, 7.095, -2.007], [-4.014, 5.676, -2.007], [-2.007, 7.095, -2.007], [0.0, 0.0, -2.007], [-10.034, 7.095, -2.007], [0.0, 5.676, -2.007], [-2.007, 1.419, -2.007], [-6.021, 8.514, 0.0], [-8.028, 4.257, 0.0], [-6.021, 2.838, 0.0], [-4.014, 4.257, 0.0], [-10.034, 8.514, 0.0], [-8.028, 9.934, 0.0], [-2.007, 2.838, 0.0], [0.0, 4.257, 0.0], [-8.028, 5.676, 2.007], [-6.021, 7.095, 2.007], [-4.014, 5.676, 2.007], [-2.007, 7.095, 2.007], [-12.041, 5.676, 2.007], [-10.034, 7.095, 2.007], [0.0, 5.676, 2.007], [-2.007, 1.419, 2.007], [-6.021, 8.514, 4.014], [-8.028, 4.257, 4.014], [-6.021, 2.838, 4.014], [-4.014, 4.257, 4.014], [2.007, 2.838, 4.014], [-8.028, 9.934, 4.014], [-2.007, 2.838, 4.014], [0.0, 4.257, 4.014], [-8.028, 5.676, 6.021], [-6.021, 7.095, 6.021], [-4.014, 5.676, 6.021], [-2.007, 7.095, 6.021], [-12.041, 5.676, 6.021], [-10.034, 7.095, 6.021], [0.0, 5.676, 6.021], [-2.007, 1.419, 6.021], [-8.04, 9.91, 8.009], [-8.035, 4.228, 8.011], [-0.007, 4.298, 8.046], [-3.987, 4.284, 8.052], [-10.058, 8.524, 7.999], [-1.999, 2.853, 8.031], [-1.988, 8.534, 8.039], [-6.027, 8.479, 8.049], [-8.076, 11.342, 10.0], [-0.029, 5.805, 10.01], [-10.051, 7.001, 9.913], [-8.037, 5.604, 10.038], [-3.897, 5.66, 10.116], [-5.988, 6.979, 10.02], [-2.011, 1.464, 10.068], [-2.005, 7.228, 10.122], [-10.16, 8.474, 11.815], [-8.108, 9.753, 11.856], [0.015, 4.327, 11.921], [-2.092, 3.062, 11.943], [-6.053, 8.427, 11.969], [-5.933, 3.068, 12.116], [-8.121, 4.259, 12.114], [-4.028, 4.588, 12.308], [-10.819, 7.044, 13.66], [-8.52, 5.973, 13.863], [-7.674, 10.493, 14.106], [-3.025, 3.33, 14.123], [-6.439, 7.396, 14.197], [-0.617, 4.193, 14.284], [-1.279, 7.837, 14.359], [0.22, 2.092, 15.657], [-10.154, 5.878, 15.765], [-1.011, 6.072, 15.809], [1.629, 6.905, 15.584], [-6.938, 9.046, 15.839], [-3.451, 5.406, 16.008], [-7.675, 6.593, 16.035], [-5.15, 7.224, 16.078], [-4.42, 9.718, 16.121], [-2.672, 7.938, 16.166], [0.838, 4.53, 16.145], [3.336, 5.213, 16.116], [-5.945, 4.732, 16.143], [-9.426, 8.436, 16.177], [-4.192, 2.928, 16.286], [-1.684, 3.572, 16.281], [-1.05, 1.262, 17.937], [0.52, 6.195, 18.008], [-8.833, 5.771, 18.146], [-2.061, 5.386, 18.204], [-7.299, 10.764, 18.174], [-10.569, 7.528, 18.221], [-3.839, 7.171, 18.28], [-5.574, 8.91, 18.239], [-4.546, 4.648, 18.287], [-6.316, 6.427, 18.253], [-8.043, 8.227, 18.267], [-7.077, 3.941, 18.301], [-0.253, 3.698, 18.318], [-2.822, 2.964, 18.387], [-1.319, 7.849, 18.373], [2.234, 4.422, 18.302], [-5.233, 7.413, 20.415], [-10.232, 6.017, 20.351], [0.813, 4.595, 20.447], [-4.214, 3.15, 20.517], [-2.718, 8.112, 20.475], [-7.72, 6.699, 20.379], [3.35, 5.312, 20.376], [-1.691, 3.867, 20.474], [-5.95, 4.881, 20.454], [-6.956, 9.168, 20.403], [0.044, 2.062, 20.364], [-0.935, 6.298, 20.421], [-4.462, 9.882, 20.395], [-9.469, 8.474, 20.38], [1.574, 7.02, 20.33], [-3.451, 5.609, 20.434], [-1.302, 7.881, 22.631], [-6.319, 6.457, 22.561], [-7.314, 10.741, 22.524], [-0.283, 3.652, 22.611], [-3.803, 7.186, 22.595], [-8.826, 5.772, 22.52], [2.216, 4.38, 22.561], [-2.798, 2.956, 22.623], [-5.538, 8.916, 22.536], [-10.576, 7.514, 22.508], [0.49, 6.11, 22.562], [-4.551, 4.679, 22.637], [-7.056, 3.962, 22.598], [-8.075, 8.218, 22.517], [-1.053, 1.15, 22.529], [-2.058, 5.392, 22.61], [-5.242, 7.372, 24.701], [-10.218, 6.011, 24.678], [0.815, 4.602, 24.801], [-4.228, 3.17, 24.777], [-2.731, 8.083, 24.818], [-7.717, 6.693, 24.688], [3.338, 5.306, 24.692], [-1.67, 3.887, 24.775], [-5.974, 4.865, 24.874], [-6.965, 9.144, 24.592], [0.085, 2.076, 24.699], [-0.924, 6.314, 24.733], [-4.44, 9.873, 24.686], [-9.484, 8.481, 24.663], [1.574, 7.061, 24.739], [-3.469, 5.596, 24.804]]}}], "notes_on_the_results": {"notes": ["in 1 of its 4 cells the two crystals have mixed, so the interface isn't abrupt: the barrier there is that of the mixed layer found, and not of the contact's own crystal and face, and the interface energy includes the heat of that reaction, as far as this thin cell and short search let it go", "the search could add or remove atoms at the chemical potentials given, as if from a reservoir, and the interface energy includes what that gained; had the two crystals been their only source, with pure elements left over, the same cells would give 0.96 J/m², or less if those elements reacted in turn"]}, "run_times": ["structure search with the learned potential PET-MAD, 6 runs (199 to 266 atoms): 804 to 1,576 s each on 16 vCPUs (AMD EPYC, Intel Xeon).", "r²SCAN relaxation in our DFT code, 2 runs (221 to 255 atoms): 168 to 406 s each on 60 vCPUs (AMD EPYC, Intel Xeon).", "r²SCAN single point in our DFT code (255 atoms): 1,847 s on 60 vCPUs (Intel Xeon).", "r²SCAN relaxation in our DFT code, 2 runs (199 to 200 atoms): 295 to 465 s each on 16 vCPUs (AMD EPYC, Intel Xeon).", "r²SCAN single point in our DFT code, 3 runs (199 to 221 atoms): 132 to 228 s each on 60 vCPUs (AMD EPYC, Intel Xeon)."]}